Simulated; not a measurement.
{"formula": "YAlO3", "space_group": "Pmc2_1", "property": "infrared spectrum", "method": {"name": "r²SCAN, from the harmonic vibrations at Γ and the Born charges", "program": "dft", "known_error": "In our tests of r²SCAN on 200 measured infrared and Raman lines of 41 crystals, half of the frequencies were within 1.6% and nine in ten within 7%, soft ones worst, but no intensity was compared with a measurement."}, "notes": ["By symmetry, the optical modes are 5A2, seen in Raman spectra alone; and 9A1 + 4B1 + 9B2, seen in both Raman and infrared spectra.", "Only a few kinds of bond are examined in naming a mode's motion, so it may also stretch others.", "The lines are at their harmonic, transverse frequencies. Stability away from Γ wasn't calculated. Intensities are areas, averaged over directions and for a mole of the formula as it's written. A relative one has the largest as 100, and is null where symmetry forbids the line. Brackets give the direction of the field that is absorbed. Only the main shares of the kinetic energy are given.", "The remaining notes are on the crystal's structure and ground state.", "The gap in r²SCAN is typically 20 to 30% too narrow, by our tests."], "caution": "Some of these results are doubtful; see the notes after them.", "values": {"infrared_active_lines": 22, "strongest_line_cm-1": 391, "its_intensity_km_per_mol": 730, "total_intensity_km_per_mol": 4057, "highest_polar_longitudinal_frequency_cm-1": 890, "lines": [{"frequency_cm-1": 122, "symmetry": "A2", "relative_intensity": null, "raman_active": true, "kinetic_energy": "Y 94%"}, {"frequency_cm-1": 143, "symmetry": "A1 (∥ c)", "relative_intensity": 3, "raman_active": true, "kinetic_energy": "Y 75%"}, {"frequency_cm-1": 205, "symmetry": "B2 (∥ b)", "relative_intensity": 4, "raman_active": true, "kinetic_energy": "Y 74%, Al 15%"}, {"frequency_cm-1": 228, "symmetry": "B1 (∥ a)", "relative_intensity": 45, "raman_active": true, "kinetic_energy": "Y 45%, O 33%, Al 22%"}, {"frequency_cm-1": 250, "symmetry": "A1 (∥ c)", "relative_intensity": 34, "raman_active": true, "kinetic_energy": "O 48%, Y 34%, Al 18%"}, {"frequency_cm-1": 282, "symmetry": "B2 (∥ b)", "relative_intensity": 30, "raman_active": true, "kinetic_energy": "O 38%, Y 37%, Al 25%"}, {"frequency_cm-1": 296, "symmetry": "A1 (∥ c)", "relative_intensity": 16, "raman_active": true, "kinetic_energy": "O 75%, Y 21%"}, {"frequency_cm-1": 301, "symmetry": "A2", "relative_intensity": null, "raman_active": true, "kinetic_energy": "Al 49%, O 47%"}, {"frequency_cm-1": 308, "symmetry": "B2 (∥ b)", "relative_intensity": 3, "raman_active": true, "kinetic_energy": "O 87%"}, {"frequency_cm-1": 313, "symmetry": "A1 (∥ c)", "relative_intensity": 5, "raman_active": true, "kinetic_energy": "O 78%, Al 15%"}, {"frequency_cm-1": 352, "symmetry": "B2 (∥ b)", "relative_intensity": 6, "raman_active": true, "kinetic_energy": "O 43%, Al 35%, Y 22%"}, {"frequency_cm-1": 367, "symmetry": "A1 (∥ c)", "relative_intensity": 18, "raman_active": true, "kinetic_energy": "O 58%, Al 36%", "motion": "stretches Al–O"}, {"frequency_cm-1": 388, "symmetry": "B1 (∥ a)", "relative_intensity": 7, "raman_active": true, "kinetic_energy": "O 95%"}, {"frequency_cm-1": 391, "symmetry": "A1 (∥ c)", "relative_intensity": 100, "raman_active": true, "kinetic_energy": "O 63%, Al 37%", "motion": "stretches Al–O"}, {"frequency_cm-1": 397, "symmetry": "A2", "relative_intensity": null, "raman_active": true, "kinetic_energy": "O 87%"}, {"frequency_cm-1": 400, "symmetry": "A2", "relative_intensity": null, "raman_active": true, "kinetic_energy": "O 84%"}, {"frequency_cm-1": 419, "symmetry": "B2 (∥ b)", "relative_intensity": 87, "raman_active": true, "kinetic_energy": "O 58%, Al 41%", "motion": "stretches Al–O"}, {"frequency_cm-1": 458, "symmetry": "B1 (∥ a)", "relative_intensity": 84, "raman_active": true, "kinetic_energy": "O 66%, Al 34%"}, {"frequency_cm-1": 504, "symmetry": "A1 (∥ c)", "relative_intensity": 4, "raman_active": true, "kinetic_energy": "O 95%"}, {"frequency_cm-1": 513, "symmetry": "B2 (∥ b)", "relative_intensity": 8, "raman_active": true, "kinetic_energy": "O 78%, Al 22%"}, {"frequency_cm-1": 532, "symmetry": "B2 (∥ b)", "relative_intensity": 6, "raman_active": true, "kinetic_energy": "O 81%, Al 16%"}, {"frequency_cm-1": 605, "symmetry": "B2 (∥ b)", "relative_intensity": 0, "raman_active": true, "kinetic_energy": "O 100%"}, {"frequency_cm-1": 606, "symmetry": "A1 (∥ c)", "relative_intensity": 0, "raman_active": true, "kinetic_energy": "O 56%, Al 42%", "motion": "stretches Al–O"}, {"frequency_cm-1": 686, "symmetry": "A1 (∥ c)", "relative_intensity": 8, "raman_active": true, "kinetic_energy": "O 87%", "motion": "stretches Al–O"}, {"frequency_cm-1": 751, "symmetry": "B2 (∥ b)", "relative_intensity": 36, "raman_active": true, "kinetic_energy": "O 76%, Al 23%", "motion": "stretches Al–O"}, {"frequency_cm-1": 800, "symmetry": "A2", "relative_intensity": null, "raman_active": true, "kinetic_energy": "O 76%, Al 24%", "motion": "stretches Al–O"}, {"frequency_cm-1": 804, "symmetry": "B1 (∥ a)", "relative_intensity": 50, "raman_active": true, "kinetic_energy": "O 77%, Al 23%", "motion": "stretches Al–O"}]}, "structure": {"cell": {"a": 3.47, "b": 5.696, "c": 5.535}, "sites": [["Y", "2a", 0, 0.1615, 0], ["Al", "2b", 0.5, 0.3126, 0.4565], ["O", "2a", 0, 0.2378, 0.4056], ["O", "2b", 0.5, 0.0852, 0.7089], ["O", "2b", 0.5, 0.4131, 0.1129]], "relaxed_in": "r²SCAN", "starting_structure": "a calculated one from the Alexandria database"}, "ground_state": {"method": "r²SCAN", "program": "dft", "energy_above_hull_meV_per_atom": 79, "magnetic_order": "none"}, "notes_on_the_results": {"notes": ["The second strongest line, at 419 cm⁻¹, is 87% as strong as the strongest, so a small error could make them change places.", "The Born charges, as means over directions and each element's atoms, are 3.67 for Y, 2.92 for Al and −2.20 for O.", "The remaining notes are on the crystal's structure and ground state.", "The crystal lies 79 meV per atom above another structure of this formula, one from the Materials Project in space group Pnma."]}, "run_times": {"this_property": ["r²SCAN DFPT Γ-point phonons, permittivity and Born charges with their ground state (10 atoms, 90 k-points, further k-points of its own for the field's response): 17 s on 16 vCPUs (Intel Xeon)."]}}